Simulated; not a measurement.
{"formula": "C10H24Br2GeP2", "space_group": "C2/c", "property": "refractive index and optical absorption", "method": {"name": "r²SCAN+rVV10 by independent particles, moved to HSE06's gap, without excitons, local fields, phonons or spin–orbit coupling", "program": "dft", "known_error": "In our tests on three crystals of molecules or rare-gas atoms the refractive index was 6 to 9% too high, partly because their relaxed cells are denser than the measured ones."}, "notes": ["Local fields, which are strong in a molecule or a molecular ion, would lower the index most along its bonds, and can halve the birefringence.", "The onsets rest on HSE06's gap, which is too narrow in such crystals, and leave out excitons, which lower a real edge and so take back much of that error, or reverse it. In our two tests, that gap lay 0.3 and 0.4 eV above the measured edge of absorption.", "Coordinates of k are in the reciprocal axes of the conventional cell.", "The remaining notes are on the crystal's structure and ground state.", "In a crystal of molecules, the gap in r²SCAN+rVV10 was typically 35 to 45% narrower than by G₀W₀ in our tests."], "values": {"refractive_index_at_long_wavelengths": 1.82, "electronic_permittivity": 3.32, "refractive_index_at_589_nm": 1.87, "refractive_index_at_589_nm_by_polarisation": {"along b": 1.81, "at 30° from c": 1.84, "at 54° from a": 1.95}, "birefringence_at_long_wavelengths": 0.118, "birefringence_at_589_nm": 0.144, "abbe_number": 26, "onset_of_direct_absorption_at_1_per_μm_eV": 4.61, "onset_above_band_gap_eV": 0.03, "onset_of_direct_absorption_at_10_per_μm_eV": 4.65, "direct_absorption_at_589_nm_per_μm": 0, "efficiency_of_an_ideal_solar_cell_0.5_μm_thick_by_direct_absorption_percent": 0.0}, "structure": {"cell": {"a": 11.805, "b": 10.43, "c": 13.703, "beta": 114.27}, "sites": [["Ge", "4e", 0, 0.0209, 0.25], ["C", "8f", 0.0044, 0.1817, 0.018], ["C", "8f", 0.0091, 0.3454, 0.3088], ["C", "8f", 0.0429, 0.2883, 0.9621], ["C", "8f", 0.2246, 0.2275, 0.2119], ["C", "8f", 0.21, 0.3876, 0.8105], ["P", "8f", 0.0581, 0.1996, 0.1624], ["H", "8f", -0.0095, 0.2643, 0.6228], ["H", "8f", -0.0027, 0.3805, 0.5313], ["H", "8f", 0.0343, 0.4293, 0.173], ["H", "8f", 0.0424, 0.0902, 0.0061], ["H", "8f", 0.0964, 0.1713, 0.5138], ["H", "8f", 0.1076, 0.347, 0.3636], ["H", "8f", 0.1434, 0.2993, 0.9935], ["H", "8f", 0.1098, 0.3716, 0.7765], ["H", "8f", 0.2382, 0.3148, 0.1734], ["H", "8f", 0.2274, 0.474, 0.7737], ["H", "8f", 0.2592, 0.2451, 0.298], ["H", "8f", 0.2598, 0.095, 0.104], ["Br", "8f", 0.2265, 0.0471, 0.4204]], "relaxed_in": "r²SCAN+rVV10", "starting_structure": "a measured one from the Crystallography Open Database"}, "ground_state": {"method": "r²SCAN+rVV10", "program": "dft", "energy_above_hull_meV_per_atom": 43, "magnetic_order": "none"}, "notes_on_the_results": {"notes": ["Every transition is moved up by 0.64 eV, which makes the least direct gap 4.59 eV, as in HSE06. That is also its band gap, to within 0.02 eV.", "The transition across r²SCAN+rVV10's least direct gap, at a point near k = (0.59, 0, −0.48), is weak: its Kane energy 2|p|²/m is 0.02 eV, as a mean over polarisations. The first transition at that point whose mean Kane energy is 1 eV or more lies 0.09 eV higher. But absorption is strong just above that gap, so the transition across the least direct gap doesn't describe the edge.", "The polarisations' onsets lie close together: their spread, from where one reaches 1 per μm to where all do, is 0.06 eV.", "Up to 12 eV, the mean ε₂, smoothed by 0.1 eV, has peaks of 2.5 at 4.8 eV, 3.2 at 5.6 eV and 3.7 at 6.5 eV."]}, "run_times": {"this_property": ["HSE06 single point with band energies (78 atoms, 9 k-points, bands at 8 k-points): 77 s on 16 vCPUs (Intel Xeon).", "r²SCAN+rVV10 single point with independent-particle optics (78 atoms, 30 k-points, 289 bands, k·p interpolation between the k-points): 42 s on 16 vCPUs (AMD EPYC).", "r²SCAN+rVV10 single point with independent-particle optics (78 atoms, 30 k-points, 1 k-point for the optics, 117 empty bands): 30 s on 16 vCPUs (AMD EPYC).", "Together these used 40 vCPU-minutes."]}}